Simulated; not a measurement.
{"formula": "Sr2TiO4", "space_group": "I4/mmm", "property": "surface energy and band edges", "of": {"face": "(1 1 0)", "termination": "half a plane of O, with Sr2TiO2 at 1.38 Å beneath it as cut"}, "method": {"name": "r²SCAN on a slab, with HSE06 for the band edges that are marked so", "program": "dft", "known_error": "In our tests on ten faces, ionisation energies were on average 0.4 eV off in HSE06 and 0.8 in r²SCAN, and up to 1.1 and 1.7 too low (MgO), and seven faces' affinities 0.3 and 0.4 eV off on average, and up to 0.9 and 1.2; the surface energy is untested."}, "notes": ["The cut leaves half of one plane on each side, and a face that ends in a whole plane can have very different values.", "The cut breaks 23.1 Sr–O (2.67 to 2.75 Å) and 5.8 Ti–O (1.94 Å) bonds per nm², for the two new faces together.", "The slab is bare and stoichiometric. A learned potential (PET-OMat) chose its cut and starting positions, from which r²SCAN relaxed it, with its middle held. A reconstruction may have been missed.", "The remaining notes are on the crystal's structure and ground state.", "The gap in r²SCAN is typically 20 to 30% too narrow, by our tests."], "caution": "Some of these results are doubtful; see the notes after them.", "values": {"surface_energy_J_per_m2": 1.03, "ionisation_energy_eV": 5.8, "electron_affinity_eV": 3.37, "ionisation_energy_hse06_eV": 6.5, "electron_affinity_hse06_eV": 2.98, "gap_at_face_eV": 2.43, "tensile_surface_stress_averaged_over_directions_N_per_m": 0.5, "outer_atoms_move_out_from_slab_middle_A": {"O": -0.28}}, "structure": {"cell": {"a": 3.889, "c": 12.586}, "sites": [["Sr", "4e", 0, 0, 0.3547], ["Ti", "2a", 0, 0, 0], ["O", "4c", 0, 0.5, 0], ["O", "4e", 0, 0, 0.1578]], "relaxed_in": "r²SCAN", "starting_structure": "a measured one from the Crystallography Open Database", "slab": {"atoms": 42, "thickness_A": 16.5, "surface_cell": {"a": 5.5, "b": 6.87, "gamma": 113.6}}}, "ground_state": {"method": "r²SCAN", "program": "dft", "energy_above_hull_meV_per_atom": 0, "magnetic_order": "none"}, "notes_on_the_results": {"notes": ["The surface stress isn't converged with thickness: a thinner slab gives 0.2 N/m.", "The remaining notes are on the crystal's structure and ground state.", "Learned potentials relaxed some other structures of this formula and put them higher, and DFT didn't calculate them, so one may still be lower."]}, "run_times": {"this_property": ["The learned potential PET-OMat, first guess at the structure, which DFT may not use (7 atoms): 10 s on 4 vCPUs (Intel Xeon).", "The learned potential PET-OMat, screening and relaxations of candidate slabs, 3 runs (at most 128 atoms): from 40 s (1 face) to 6.0 min (13 faces) on 16 vCPUs (AMD EPYC), summing to 7.9 min.", "r²SCAN relaxation in a fixed cell, 2 runs (25 k-points, cell with vacuum): 21 s (14 atoms, 5 steps) and 32 s (21 atoms, 3 steps) on 4 vCPUs (AMD EPYC).", "r²SCAN relaxation in a fixed cell, 4 runs (9 k-points, cell with vacuum): from 73 s (28 atoms, 6 steps) to 6.4 min (84 atoms, 8 steps) on 16 vCPUs, summing to 14 min.", "r²SCAN single point, 8 runs: from 6 s (7 atoms, 144 k-points) to 50 s (28 atoms, 9 k-points, cell with vacuum) on 4 vCPUs, summing to 2.7 min.", "r²SCAN single point, 4 runs (cell with vacuum): from 26 s (56 atoms, 4 k-points) to 59 s (84 atoms, 9 k-points) on 16 vCPUs, summing to 2.5 min.", "r²SCAN single point with band energies, 3 runs (cell with vacuum): from 17 s (21 atoms, 36 k-points, bands at 23 k-points) to 3.4 min (84 atoms, 9 k-points, bands at 20 k-points) on 16 vCPUs, summing to 5.2 min.", "r²SCAN single point with band energies, 2 runs (7 atoms, bands at 1 k-point): 3 s (64 k-points) and 6 s (147 k-points) on 4 vCPUs.", "HSE06 single point with band energies (7 atoms, 147 k-points, bands at 4 k-points): 87 s on 16 vCPUs (Intel Xeon).", "HSE06 single point, 3 runs (cell with vacuum): from 36 s (14 atoms, 16 k-points) to 15 min (56 atoms, 4 k-points) on 16 vCPUs, summing to 19 min.", "Together these used 14 vCPU-hours.", "These runs were for 3 cuts of its faces together."]}}